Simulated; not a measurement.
{"formula": "Ir2Al8Ge", "space_group": "C2/m", "property": "orbital make-up of the electronic states", "method": {"name": "r²SCAN, with Löwdin's projections of the states", "program": "our DFT code", "known_error": "In our tests on 61 crystals, our DFT code and VASP agreed within 0.05 eV on a centre and 1 point on a share nine times in ten, but another choice of orbitals often changes a share by 10 to 60% of itself, and typically moves a centre by 0.1 eV, or by 0.3 for an early metal's d and 0.7 for a metal's p."}, "notes": ["Our DFT code projects the states on free atoms' orbitals, made orthogonal by Löwdin's method, and our own script averages over energy, so counts and shares are approximate.", "A shell's centre is the mean energy of the middle 80% of its filled states, over all its element's atoms, and its marks are the means around their 10% and 90% points. Its count includes its share of the bonds, so a formally empty shell has one too.", "Energies are from the Fermi level, and states are counted down to −12 eV, or −17 for Al 3p, Ge 4s and Ge 4p. A shell may have gaps between its marks, so its centre is a mean and needn't be a level. Weight in a distant band can pull a mark far out, and the centre too.", "Densities of states are of both spins, and are converged to about 5%, except beside narrow peaks and in dips. Those at the Fermi level are averaged over about 0.1 eV, so beside a steep edge they take in its tail.", "The rest of the states lies in shells that aren't named, such as most elements' outer s, or in no orbital, as between the atoms. Most metals' empty p shells aren't projected on, so their neighbours' counts and shares take in part of that weight.", "These states are calculated without spin–orbit coupling, which would split Ir 5d."], "structure": {"cell": {"a": 6.921, "b": 14.267, "c": 4.696, "beta": 132.55}, "sites": [["Ir", "4g", 0, 0.3431, 0], ["Al", "4h", 0, 0.1027, 0.5], ["Al", "4i", 0.4462, 0, 0.6971], ["Al", "8j", 0.2473, 0.3139, 0.7501], ["Ge", "2a", 0, 0, 0]], "relaxed_in": "r²SCAN", "starting_structure": "a calculated one from the Alexandria database"}, "values": {"filled_shells": {"Ir 5d": {"electrons_per_atom": 8.1, "centre_eV": -3.7, "lower_mark_eV": -5.6, "upper_mark_eV": -2.0}, "Al 3p": {"electrons_per_atom": 2.1, "centre_eV": -4.52, "lower_mark_eV": -9.3, "upper_mark_eV": -1.0}, "Ge 4s": {"electrons_per_atom": 1.3, "centre_eV": -8.53, "lower_mark_eV": -11.9, "upper_mark_eV": -3.5}, "Ge 4p": {"electrons_per_atom": 2.8, "centre_eV": -4.15, "lower_mark_eV": -8.5, "upper_mark_eV": -1.1}}, "states_at_the_fermi_level_per_eV_per_atom": 0.24, "mean_states_per_eV_per_atom_in_ranges_from_the_fermi_level": {"−1.5 to 0 eV": 0.28, "−0.3 to 0 eV": 0.22, "0 to 0.3 eV": 0.27, "0 to 1.5 eV": 0.21}, "shares_at_the_fermi_level_percent": {"Al 3p": 55, "Ir 5d": 14, "Ge 4p": 10, "Ge 4s": 2, "the rest": 18}, "states_at_the_fermi_level_per_eV_per_atom_of_its_element": {"Ir 5d": 0.19, "Al 3p": 0.18, "Ge 4s": 0.067, "Ge 4p": 0.28}}, "ground_state": {"method": "r²SCAN", "program": "our DFT code", "energy_above_hull_meV_per_atom": 72, "magnetic_order": "none"}, "notes_on_the_results": {"notes": ["Within 1.5 eV of the Fermi level the density of states, per eV and atom and averaged over about 0.1 eV, is highest (0.43) at the lower end of that range. Within 1.5 eV of the Fermi level it is lowest (0.089) at +0.75 eV."]}, "run_times": {"this_property": ["Our DFT code, r²SCAN single point with density of states (11 atoms, 8×8×8 k-mesh, 15×15×15 k-mesh for the density of states): 38 s on 16 vCPUs (AMD EPYC)."]}}